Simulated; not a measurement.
{"formula": "Y5BiS4", "space_group": "C2/m", "property": "optical response and colour of a metal", "method": {"name": "r²SCAN", "program": "dft", "known_error": "In our tests on 21 metals, its reflectance near 633 nm missed the measured one by 4 percentage points in the median, but by 19 to 28 in copper, TiN and AuAl₂, and in an earlier test by 38 in VN."}, "notes": ["The spectrum is that of independent particles, without local fields or spin–orbit coupling. The free electrons' damping isn't calculated, but taken as 0.1 eV. The transitions between bands are smeared by 0.1 eV, and their lifetimes, which would smooth peaks and dips, are left out.", "A reflectance is a flat surface's at normal incidence, and the colour is that of its mirror reflection in daylight. They and ε are means over polarisations. The film is free-standing and has that mean ε, and the sunlight is AM1.5G. The sphere is far smaller than the wavelength, and a value for a range is a mean over photon energy. The dip is the lowest clear local minimum from 390 to 750 nm, and its place is only rough.", "The lowest plasmon is taken as the first energy at which ε₁ rises through zero with an ε₂ under 2, or under 5 if that zero is sharp. The strongest peak of energy loss can lie far higher. Over 8 eV ε₁ often grazes zero, so the plasmon can be many eV wide, and another zero could have counted. Its energy hasn't been tested against measurement."], "values": {"unscreened_plasma_energy_of_free_electrons_eV": 3.81, "least_unscreened_plasma_energy_over_polarisations_eV": 2.95, "polarisation_of_plasmon_and_onset": "in the direction in which the crystal conducts best", "lowest_plasmon_eV": 17.12, "interband_onset_eV": null, "reflectance_percent": {"450 nm": 24, "550 nm": 24, "633 nm": 43, "650 nm": 47}, "permittivity_at_633_nm": {"ε1": -2.1, "ε2": 4.2}, "dip_in_reflectance": {"wavelength_nm": 510, "reflectance_percent": 21}, "interband_ε2": {"0.5 eV": 54, "0.75 eV": 41, "1 eV": 17, "1.25 eV": 9.2, "1.5 eV": 5.7, "2 eV": 3.9, "3 eV": 5.5, "5 eV": 5.3}, "plasmonic_quality_−ε1/ε2_at_633_nm": 0.51, "colour_CIELAB": {"L*": 59, "a*": 18, "b*": 7, "C*": 19}, "sunlight_absorbed_by_an_opaque_piece_percent": 45, "daylight_through_a_10_nm_film_percent": 67, "width_of_hyperbolic_range_eV": 0.0, "absorption_of_a_small_sphere_in_water_um2_per_um3": {"400 to 700 nm": 30, "700 to 1350 nm": 12}, "mean_interband_ε2_from_800_to_2500_nm": 23}, "structure": {"cell": {"a": 13.299, "b": 4.019, "c": 9.903, "beta": 119.24}, "sites": [["Y", "2a", 0, 0, 0], ["Y", "4i", 0.2093, 0, 0.8193], ["Y", "4i", 0.3913, 0, 0.6191], ["Bi", "2c", 0, 0, 0.5], ["S", "4i", 0.2044, 0, 0.2921], ["S", "4i", 0.4056, 0, 0.1023]], "relaxed_in": "r²SCAN", "starting_structure": "a calculated one from the Alexandria database"}, "ground_state": {"method": "r²SCAN", "program": "dft", "energy_above_hull_meV_per_atom": 68, "magnetic_order": "none"}, "notes_on_the_results": {"notes": ["The free electrons' plasma energy is 3.81 eV (4.5 along b, 3.9 at 10° from a and 3.0 at 19° from c). The plasmon is given for light polarised in the direction in which the crystal conducts best. That polarisation's ε₁ first rises through zero at 2.26 eV, but with an ε₂ of 3.7 that is too damped to count as a plasmon. With such a loss a zero counts only if its width is under a fifth of its energy, and this one's width is 1.07 eV. The lowest zero that is sharp, or has little loss, is the plasmon at 17.12 eV.", "Up to 8 eV, the mean ε₂ of the transitions between bands has local peaks of 5.7 at 3.1 eV and 7.2 at 6.4 eV. For light polarised in the direction in which the crystal conducts best, the ε₂ of the transitions between bands is already over 1 at 0.3 eV, the lowest energy that is looked at, so no onset is given. A clear window, in which it stays under 1 just above the plasmon, is looked for only where the plasmon lies under 5 eV.", "At 633 nm, depending on the polarisation, the reflectance runs from 40 to 45%, a contrast of 5 points.", "Between 0.5 and 5 eV, a small sphere of it in water absorbs with its most prominent peak at 1.88 eV, where its cross-section for each volume is 47 μm² per μm³ and ε is −2.5 + 3.8i for the polarisation that absorbs most. The sphere's plasmon needs ε₁ near −3.5 and a small ε₂.", "From 7.06 eV to 7.65 eV, ε₁ is negative for one polarisation and positive for another, and that is the widest of several such stretches. But to count as hyperbolic it has to be larger in size than ε₂ in both, and no such range is 0.05 eV wide. Within that stretch it comes nearest at 7.37 eV, where ε is −0.30 + 6.2i at 7° from c and 0.30 + 6.3i along b."]}, "run_times": {"this_property": ["r²SCAN single point with independent-particle optics (10 atoms, 288 k-points, 139 bands, k·p interpolation between the k-points): 41 s on 16 vCPUs (AMD EPYC)."]}}